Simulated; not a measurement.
{"formula": "CaFeCoGe2", "space_group": "I-4m2", "property": "magnetocrystalline anisotropy and orbital moments", "method": {"name": "r²SCAN with spin–orbit coupling, in the projected form, by second variation, summed by tetrahedra", "program": "dft", "known_error": "On 20 ferromagnetic metals in our tests, given their measured structures and orders, it had the measured easy direction for 16 and the anisotropy constant within a factor of two for 10, but another order can reverse its sign. r²SCAN has no unique form for spins that can tilt. On 60 random magnets with small cells, in the DFT code but with smearing, older PAW data and coarser k-meshes, the spin–orbit part in its multicollinear form, which we trust less, differed from the projected form's by a median of 21%, and had the other sign for 6. In the projected form, second variation came within 10% of self-consistent runs for 56 of the 58 of those that had both."}, "notes": ["In the calculated order, spins are opposed in all of the Co–Fe pairs at 2.83 Å and in none of the Co–Co pairs at 4.00 Å. The real crystal's pattern can be another.", "The anisotropy is for 0 K, and includes the dipolar energy. We haven't tested the orbital moments against measurements.", "The remaining notes are on the crystal's structure and ground state.", "r²SCAN puts the magnetic metals Cr, Fe and Co too low in energy beside many of their compounds, so one that has been made can seem unstable, most of all where that element is among its competing phases.", "r²SCAN can give a metal moments that are too large, or that the real one lacks, and can choose the wrong order."], "caution": "The crystal's structure or ground state is in some doubt; see the notes after the results.", "values": {"anisotropy_constant_MJ_per_m3": -0.025, "anisotropy_energy_meV_per_magnetic_atom": -0.0066, "easy_plane_at_right_angles_to": "c", "direction_is_clear_of_the_k_point_error": true, "orbital_moments_μB": {"spins along c": {"Fe": 0.051, "Co": 0.076}, "spins along a": {"Fe": 0.07, "Co": 0.068}}}, "structure": {"cell": {"a": 3.997, "c": 10.498}, "sites": [["Ca", "2a", 0, 0, 0], ["Fe", "2c", 0, 0.5, 0.25], ["Co", "2d", 0, 0.5, 0.75], ["Ge", "4e", 0, 0, 0.3735]], "relaxed_in": "r²SCAN", "starting_structure": "a calculated one from the Alexandria database"}, "ground_state": {"method": "r²SCAN", "program": "dft", "energy_above_hull_meV_per_atom": 100, "magnetic_order": "antiferromagnetic"}, "notes_on_the_results": {"notes": ["Spin–orbit coupling is added to the collinear state by second variation. In r²SCAN the spin moments within atomic spheres are Fe ±2.53, Co ±1.24, Ge ±0.03 μB. The magnetic atoms are taken to be those of Fe and Co.", "The spins lie in the plane at right angles to c. Along c they cost 0.0066 meV per magnetic atom more, so K = −0.0253 MJ/m³, to within about 0.0102 from the k-points and how they are summed.", "In meV per magnetic atom, the energy along a less that along c is made of −0.0209 from spin–orbit coupling in second variation with smearing, +0.0053 from removing the smearing and +0.0090 from the dipolar fields between the atoms (without a sample's shape). Half the change in each element's spin–orbit energy is Ca +0.0007, Fe −0.0360, Co −0.0011, Ge +0.0185. That splits what two elements cause together equally between them, and would add up to the first part if second order were exact.", "Orbital moments are means over a site's atoms, projected on orthogonalised (Löwdin) atomic orbitals, in second variation, and positive where parallel to the atom's spin.", "The dipolar part is summed over the spin density of the run without spin–orbit coupling. It leaves out each atom's field on itself, taking an atom to be all the points that lie nearest to it. With touching spheres as the atoms, it would be +0.0074 meV per magnetic atom, in place of +0.0090.", "In its projected form, r²SCAN sees the spin density only along the direction that is being tested, so a tilt of the spins away from that direction has no exchange field.", "The finest k-mesh has 2,304 points. The directions' energies are summed on it by tetrahedra, which have no smearing but converge more slowly with the k-mesh. The density, the spin and orbital moments and the elements' shares have a Gaussian smearing of 0.1 eV. The PAW data and the cutoff, of 561 eV, are the defaults of the DFT code.", "The remaining notes are on the crystal's structure and ground state.", "Against the structure on which the magnetic orders were first compared, the lowest one's relaxation strains the crystal by up to 2.7% and shifts atoms by up to 0.05 Å."]}, "run_times": {"this_property": ["r²SCAN single point (10 atoms, 288 k-points, spin-polarised): 58 s on 4 vCPUs (Intel Xeon).", "NumPy and SciPy, dipolar sum over the spin density: 8 s on 4 vCPUs (Intel Xeon).", "r²SCAN single point with force-theorem magnetic anisotropy, continued from the converged state (10 atoms, 288 k-points, 2,304-point k-mesh for the non-self-consistent bands, spin-polarised): 10 min on 4 vCPUs (Intel Xeon).", "Together these used 45 vCPU-minutes."]}}